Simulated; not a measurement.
{"formula": "YPt4Al3", "space_group": "R-3m", "property": "optical response and colour of a metal", "method": {"name": "r²SCAN", "program": "dft", "known_error": "In our tests on 21 metals, its reflectance near 633 nm missed the measured one by 4 percentage points in the median, but by 19 to 28 in copper, TiN and AuAl₂, and in an earlier test by 38 in VN."}, "notes": ["The spectrum is that of independent particles, without local fields or spin–orbit coupling. The free electrons' damping isn't calculated, but taken as 0.1 eV. The transitions between bands are smeared by 0.1 eV, and their lifetimes, which would smooth peaks and dips, are left out.", "A reflectance is a flat surface's at normal incidence, and the colour is that of its mirror reflection in daylight. They and ε are means over polarisations. The film is free-standing and has that mean ε, and the sunlight is AM1.5G. The sphere is far smaller than the wavelength, and a value for a range is a mean over photon energy.", "The lowest plasmon is taken as the first energy at which ε₁ rises through zero with an ε₂ under 2, or under 5 if that zero is sharp. The strongest peak of energy loss can lie far higher. Over 8 eV ε₁ often grazes zero, so the plasmon can be many eV wide, and another zero could have counted. Its energy hasn't been tested against measurement."], "values": {"unscreened_plasma_energy_of_free_electrons_eV": 5.07, "least_unscreened_plasma_energy_over_polarisations_eV": 3.66, "polarisation_of_plasmon_and_onset": "across c", "lowest_plasmon_eV": 18.81, "interband_onset_eV": null, "reflectance_percent": {"450 nm": 59, "550 nm": 66, "633 nm": 68, "650 nm": 68}, "permittivity_at_633_nm": {"ε1": -11, "ε2": 22}, "interband_ε2": {"0.5 eV": 29, "0.75 eV": 39, "1 eV": 48, "1.25 eV": 38, "1.5 eV": 29, "2 eV": 20, "3 eV": 6.8, "5 eV": 6.6}, "plasmonic_quality_−ε1/ε2_at_633_nm": 0.49, "colour_CIELAB": {"L*": 85, "a*": -3, "b*": 7, "C*": 7}, "sunlight_absorbed_by_an_opaque_piece_percent": 35, "daylight_through_a_10_nm_film_percent": 24, "width_of_hyperbolic_range_eV": 0.0, "absorption_of_a_small_sphere_in_water_um2_per_um3": {"400 to 700 nm": 23, "700 to 1350 nm": 3.8}, "mean_interband_ε2_from_800_to_2500_nm": 38}, "structure": {"cell": {"a": 4.252, "c": 25.719}, "sites": [["Y", "3a", 0, 0, 0], ["Pt", "6c", 0, 0, 0.1355], ["Pt", "6c", 0, 0, 0.4034], ["Al", "3b", 0, 0, 0.5], ["Al", "6c", 0, 0, 0.2427]], "relaxed_in": "r²SCAN", "starting_structure": "a calculated one from the Alexandria database"}, "ground_state": {"method": "r²SCAN", "program": "dft", "energy_above_hull_meV_per_atom": 43, "magnetic_order": "none"}, "notes_on_the_results": {"notes": ["The free electrons' plasma energy is 5.07 eV (5.7 across c and 3.7 along c). The plasmon is given for light polarised across c, where the crystal conducts best. That polarisation's ε₁ first rises through zero at 3.23 eV, but with an ε₂ of 5.5 that is too damped to count as a plasmon. The lowest zero that is sharp, or has little loss, is the plasmon at 18.81 eV.", "Up to 8 eV, the mean ε₂ of the transitions between bands has local peaks of 49 at 1.0 eV and 8.8 at 4.4 eV. For light polarised across c, the ε₂ of the transitions between bands is already over 1 at 0.3 eV, the lowest energy that is looked at, so no onset is given. A clear window, in which it stays under 1 just above the plasmon, is looked for only where the plasmon lies under 5 eV.", "At 633 nm, depending on the polarisation, it reflects 70% across c and 63% along c, a contrast of 7 points.", "Between 0.5 and 5 eV, a small sphere of it in water absorbs with its most prominent peak at 2.97 eV, where its cross-section for each volume is 48 μm² per μm³ and ε is −2.6 + 5.5i for the polarisation that absorbs most. By 5 eV that cross-section has risen further, to 68. The sphere's plasmon needs ε₁ near −3.5 and a small ε₂.", "From 0.50 eV to 1.85 eV, ε₁ is negative for one polarisation and positive for another, and that is the widest of several such stretches. But to count as hyperbolic it has to be larger in size than ε₂ in both, and no such range is 0.05 eV wide. Within that stretch it comes nearest at 1.44 eV, where ε is −21 + 31i across c and 9.8 + 30i along c."]}, "run_times": {"this_property": ["r²SCAN single point with independent-particle optics (8 atoms, 400 k-points, 113 bands, k·p interpolation between the k-points): 90 s on 4 vCPUs (AMD EPYC)."]}}